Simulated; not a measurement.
{"formula": "Tb4Si3S12", "space_group": "P2_1/c", "property": "Bader charges", "method": {"name": "r²SCAN, with Bader's analysis of the density", "program": "our DFT code", "known_error": "In our tests on ten compounds of lanthanides with 4f in the core, our DFT code's charge on the lanthanide was 0.03 to 0.08 e higher than VASP's, and no other element's differed by more."}, "notes": ["Sites are numbered by element in the order of the structure's list, and are given only where an element's atoms differ by 0.05 e or more.", "A Bader charge is not an oxidation state: in a salt it's usually smaller, and in an alloy it also counts how the atoms share the space.", "Our own script averages the atoms' charges, and gives any maximum of the density on a bond between two like atoms of a non-metal or metalloid to those atoms.", "The remaining notes are on the crystal's structure and ground state.", "Tb is calculated as trivalent, with its 4f electrons held in the core, so their moment and levels are left out. Its PAW file is pslibrary's, regenerated with an added f projector that was set by agreement with VASP.", "The gap in r²SCAN is usually too narrow, but the 4f levels that are left out, above all Pr's and Tb's, can really lie inside a wide gap, and make the real one narrower still."], "caution": "The crystal's structure or ground state is in some doubt; see the notes after the results.", "structure": {"cell": {"a": 9.905, "b": 11.053, "c": 17.205, "beta": 110.94}, "sites": [["Tb", "4e", 0.0158, 0.0176, 0.1254], ["Tb", "4e", 0.1036, 0.6253, 0.1329], ["Tb", "4e", 0.3156, 0.6507, 0.9408], ["Tb", "4e", 0.4691, 0.2382, 0.2898], ["Si", "4e", 0.0249, 0.2152, 0.7334], ["Si", "4e", 0.2577, 0.6187, 0.56], ["Si", "4e", 0.3983, 0.0511, 0.6181], ["S", "4e", 0.0661, 0.5431, 0.8132], ["S", "4e", 0.0974, 0.741, 0.4867], ["S", "4e", 0.1071, 0.2117, 0.8639], ["S", "4e", 0.1574, 0.6651, 0.3129], ["S", "4e", 0.1871, 0.2215, 0.1913], ["S", "4e", 0.1838, 0.056, 0.0269], ["S", "4e", 0.1921, 0.0243, 0.5251], ["S", "4e", 0.2644, 0.6524, 0.6835], ["S", "4e", 0.3814, 0.5239, 0.2289], ["S", "4e", 0.4471, 0.0641, 0.4064], ["S", "4e", 0.4587, 0.6563, 0.5528], ["S", "4e", 0.4778, 0.2276, 0.6278]], "relaxed_in": "r²SCAN", "starting_structure": "a measured one from the Crystallography Open Database"}, "values": {"mean_charges_e": {"Tb": 2.0, "Si": 2.73, "S": -1.35}, "charges_of_unlike_sites_e": {"S1": -1.37, "S2": -1.36, "S3": -1.33, "S4": -1.34, "S5": -1.35, "S6": -1.31, "S7": -1.36, "S8": -1.38, "S9": -1.36, "S10": -1.36, "S11": -1.33, "S12": -1.33}, "mean_basin_volumes_Å3": {"Tb": 16.5, "Si": 5.3, "S": 29.6}}, "ground_state": {"method": "r²SCAN", "program": "our DFT code", "energy_above_hull_meV_per_atom": 0, "magnetic_order_without_4f_moments": "none"}, "notes_on_the_results": {"notes": ["The remaining notes are on the crystal's structure and ground state.", "Learned potentials relaxed some other structures of this formula and put them higher, and DFT didn't calculate them, so one may still be lower."]}, "run_times": {"this_property": ["Our DFT code, r²SCAN single point with Bader charges (76 atoms, 24 k-points): 2.6 min on 16 vCPUs (Intel Xeon)."]}}